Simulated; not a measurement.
{"formula": "Li4FeO4", "space_group": "P-1", "property": "effective masses", "method": {"name": "r²SCAN+U without spin–orbit coupling or phonons, as the bare bands' conductivity masses, averaged over each edge's carriers at 300 K", "program": "The DFT code and BoltzTraP2 26.3.1"}, "notes": ["A carrier's mass is the harmonic mean over directions.", "The distance to the next band is the least at one k-point, among the states within 0.1 eV of the edge.", "The moments are held in their order, which a real crystal may have lost at 300 K. Another order, even of nearly the same energy, can halve or double a heavy mass.", "These masses can depend strongly on the U, and with the same U two codes differed by a quarter in one of our tests. Real carriers in such a crystal may hop as small polarons, which are left out.", "The remaining notes are on the crystal's structure and ground state.", "In our tests on oxides, the gap in r²SCAN with a U missed measured ones by 0.5 eV on average, and was about as often too wide as too narrow.", "r²SCAN+U can choose the wrong magnetic order, or give one to a crystal that really has none."], "caution": "Some of these results are doubtful; see the notes after them.", "structure": {"cell": {"a": 5.035, "b": 5.299, "c": 7.683, "alpha": 70.61, "beta": 77.6, "gamma": 65.78}, "sites": [["Li", "2i", 0.1902, 0.3301, 0.2917], ["Li", "2i", 0.2484, 0.5604, 0.9327], ["Li", "2i", 0.2517, 0.7386, 0.4991], ["Li", "2i", 0.2548, 0.0283, 0.0785], ["Fe", "2i", 0.239, 0.1036, 0.7243], ["O", "2i", 0.0043, 0.9395, 0.6925], ["O", "2i", 0.071, 0.3388, 0.8707], ["O", "2i", 0.3234, 0.3303, 0.5099], ["O", "2i", 0.4736, 0.8073, 0.8912]], "relaxed_in": "r²SCAN+U (U = 2.5 eV on Fe)", "starting_structure": "a calculated one from the Alexandria database"}, "values": {"electron_mass_mₑ": 3.4, "electron_masses_by_direction_mₑ": {"at 10° from [1−10]": 1.6, "at 12° from the normal to the ab plane": 5.8, "at 9° from [110]": 13}, "electron_density_of_states_mass_mₑ": 3.5, "effective_density_of_conduction_states_at_300_K_per_cm3": 1.7e+20, "distance_to_the_next_conduction_band_of_its_spin_eV": 0.14, "hole_mass_mₑ": 4.2, "hole_masses_by_direction_mₑ": {"at 4° from [011]": 1.9, "at 6° from the normal to the bc plane": 8.1, "at 26° from [01−1]": 16}, "hole_density_of_states_mass_mₑ": 5.6, "effective_density_of_valence_states_at_300_K_per_cm3": 3.3e+20, "distance_to_the_next_valence_band_of_its_spin_eV": 0.16}, "ground_state": {"method": "r²SCAN+U", "program": "dft", "energy_above_hull_meV_per_atom": 64, "magnetic_order": "antiferromagnetic"}, "notes_on_the_results": {"notes": ["The gap of these bands, 0.56 eV, is well under HSE06's, 1.81, but HSE06 can overstate the gaps of such compounds, so either may be the nearer.", "The real crystal may be a metal, without these band edges.", "The magnetic cell is twice as large as the crystal's primitive cell. That folds the bands, so the next band can be the same one, brought from another wavevector."], "on_the_method": {"known_error": "We have no test on magnets or on bands as narrow as its electrons' and holes', whose masses depend strongly on the functional and the U, and whose real carriers often hop as small polarons."}}, "run_times": {"this_property": ["r²SCAN+U single point with band energies, 5 runs (36 atoms, 128 k-points, spin-polarised): from 38 s (bands at 7 k-points) to 1.9 min (bands at 320 k-points) on 16 vCPUs, summing to 6.2 min.", "BoltzTraP2, band interpolation and Boltzmann transport (36 atoms, 12 bands, 352 irreducible k-points): 9 s on 4 vCPUs (AMD EPYC).", "Together these used 1.7 vCPU-hours."]}}